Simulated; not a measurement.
{"formula": "Ba3SrNb2O9", "space_group": "P-3m1", "property": "band gap under pressure", "method": {"name": "r²SCAN, from cells of slightly less and more volume with the shape and atoms relaxed, at 0 K", "program": "dft", "known_error": "In our tests of r²SCAN on nine mostly stiff crystals without moments, the gap's dE/d ln V was on average 1.0 eV from the measured one and its dE/dP 7 meV per GPa, though a soft crystal's error per GPa can be many times that."}, "notes": ["The remaining notes are on the crystal's structure and ground state.", "A real form can lie above another if it is made at high pressure or temperature. DFT can also misrank two forms, as r²SCAN puts rutile above anatase, and hcp Co above bcc.", "In a wide-gap oxide of Ti, V, Nb, Ta, Mo or W, the gap in r²SCAN is typically 0 to 15% below the measured edge of absorption, by our tests."], "caution": "Some of these results are doubtful; see the notes after them.", "structure": {"cell": {"a": 5.958, "c": 7.644}, "sites": [["Ba", "1a", 0, 0, 0], ["Ba", "2d", "1/3", "2/3", 0.2971], ["Sr", "1b", 0, 0, 0.5], ["Nb", "2d", "1/3", "2/3", 0.8322], ["O", "3e", 0.5, 0, 0], ["O", "6i", 0.1771, 0.8229, 0.7023]], "relaxed_in": "r²SCAN", "starting_structure": "a calculated one from the Materials Project"}, "values": {"gap_slope_with_pressure_meV_per_GPa": 4.1, "gap_slope_with_log_volume_eV": -0.38, "least_direct_gap_slope_with_log_volume_eV": -1.01, "hydrostatic_bulk_modulus_GPa": 92.6}, "ground_state": {"method": "r²SCAN", "program": "dft", "energy_above_hull_meV_per_atom": 8, "band_gap_eV": 3.46, "magnetic_order": "none"}, "notes_on_the_results": {"notes": ["With 2% less and more volume (steps of 0.02 in ln V), and the shape and atoms relaxed, the pressure changes by +1.99 and −1.72 GPa, which is a bulk modulus of 92.6 GPa. Each 1% of volume changes a by 0.18% and c by 0.63%.", "The r²SCAN gap changes by +5 meV when squeezed and by −10 meV when stretched, so dE/d ln V is −0.38 eV and dE/dP is 4.1 meV per GPa. The two sides differ, so that slope is rough.", "The least direct gap changes by +20 meV when squeezed and by −21 meV when stretched, so its dE/d ln V is −1.01 eV and its dE/dP is 11.0 meV per GPa.", "A slope of under 1 eV in the volume is within the method's error, so even its sign is unsure.", "The remaining notes are on the crystal's structure and ground state.", "The crystal lies 8 meV per atom above another structure of this formula, a measured one (COD 2020161) in space group P6_3/m."]}, "run_times": {"this_property": ["r²SCAN relaxation in a fixed cell, 5 runs (15 atoms, 240 k-points): from 12 s (2 steps) to 45 s (9 steps) on 16 vCPUs (AMD EPYC), summing to 2.1 min.", "r²SCAN single point with band energies, 3 runs (15 atoms, bands at 36 k-points): from 17 s (48 k-points) to 17 s (36 k-points) on 4 vCPUs (Intel Xeon), summing to 51 s.", "Together these used 38 vCPU-minutes."]}}